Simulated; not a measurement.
{"formula": "BaSm2PdO5", "space_group": "P4/mbm", "property": "phonon spectrum", "method": {"name": "harmonic phonons by finite displacements in r²SCAN", "program": "Our DFT code for the forces and phonopy 4.13 for the interpolation, with our own scripts for the force constants and sums", "known_error": "In our tests of r²SCAN on insulators without moments, the highest optical frequency at Γ, without any longitudinal shift, was typically 1.3% from the measured one (91 crystals) and the entropy at 298 K 1.2% (62), with nine in ten within about 6 and 4%, but one soft polar mode was 30% too low."}, "notes": ["The force constants are from frozen waves at 6 distinct wavevectors, on a superlattice that is at least 11 Å across.", "The LO–TO splitting is from Born charges and ε∞ found by perturbation theory in our DFT code with r²SCAN.", "The sums over the modes are given whether or not the crystal survives to each temperature, and leave out anharmonicity and thermal expansion.", "The sums also lack the part of the 4f electrons that are held in the core.", "An instability between the calculated wavevectors could be missed, as could a weak one to a uniform strain.", "The Debye temperature is that of a Debye spectrum with the same mean frequency, and can lie far from the usual one, which rests on the sound waves.", "The dispersion's lines are in the reciprocal axes of the conventional cell, and run from Γ up to the wave that doubles the primitive cell. A point with * is interpolated, which is least sure for the lowest branches, and can make a real mode imaginary. At ζ = 0 the longitudinal modes have their shift for that direction.", "Our tests of these vibrations against measurement had no crystal with a partly filled 4f shell in the core.", "The remaining notes are on the crystal's structure and ground state.", "Sm is calculated as trivalent, with its 4f electrons held in the core, so their moment and levels are left out. Its PAW file is pslibrary's, regenerated with an added f projector that was set by agreement with VASP.", "Sm's empty 4f level may really lie below the conduction band, and narrow the gap.", "The gap in r²SCAN is usually too narrow, unless a real 4f level lies inside it."], "values": {"has_imaginary_modes": false, "highest_frequency_cm-1": 700, "optical_frequencies_at_gamma_cm-1": [81, 84, 89, 89, 89, 94, 94, 114, 118, 118, 129, 129, 134, 152, 152, 158, 165, 170, 170, 170, 190, 190, 204, 227, 231, 231, 232, 238, 246, 246, 272, 293, 326, 326, 337, 337, 353, 356, 358, 379, 388, 429, 429, 582, 591, 610, 610, 652, 652, 687, 700], "frequencies_at_zone_boundary_cm-1": {"X": [61, 61, 66, 66, 95, 95, 98, 98, 102, 102, 117, 117, 124, 124, 132, 132, 146, 146, 155, 155, 166, 166, 184, 184, 200, 200, 205, 205, 226, 226, 241, 241, 293, 293, 325, 325, 344, 344, 356, 356, 359, 359, 405, 405, 427, 427, 586, 586, 610, 610, 667, 667, 696, 696], "Z": [67, 67, 70, 70, 71, 82, 85, 85, 103, 105, 119, 119, 119, 136, 136, 137, 159, 160, 160, 171, 171, 180, 180, 180, 181, 194, 213, 233, 233, 235, 260, 280, 280, 286, 286, 300, 300, 331, 338, 338, 373, 379, 409, 413, 431, 431, 586, 586, 635, 656, 656, 660, 687, 695], "M": [69, 69, 79, 79, 93, 93, 98, 98, 108, 108, 114, 114, 115, 115, 129, 129, 139, 139, 153, 153, 171, 171, 178, 178, 189, 189, 191, 191, 193, 193, 269, 269, 316, 316, 322, 322, 351, 351, 358, 358, 363, 363, 367, 367, 458, 458, 587, 587, 610, 610, 652, 652, 699, 699], "A": [75, 75, 82, 82, 89, 89, 89, 89, 113, 113, 116, 116, 128, 128, 163, 163, 164, 164, 166, 166, 176, 176, 195, 195, 210, 210, 216, 216, 217, 217, 226, 226, 303, 303, 303, 303, 326, 326, 365, 365, 366, 366, 374, 374, 417, 417, 587, 587, 654, 654, 661, 661, 667, 667], "R": [76, 76, 78, 78, 81, 81, 94, 94, 116, 116, 119, 119, 123, 123, 140, 140, 143, 143, 170, 170, 182, 182, 188, 188, 214, 214, 216, 216, 223, 223, 263, 263, 269, 269, 303, 303, 322, 322, 369, 369, 374, 374, 390, 390, 416, 416, 587, 587, 646, 646, 669, 669, 670, 670]}, "dispersion_cm-1": {"(ζ, 0, 0)": {"ζ = 0": [0, 0, 0, 81, 84, 89, 89, 89, 94, 96, 114, 118, 118, 129, 134, 143, 152, 158, 162, 165, 170, 170, 170, 190, 199, 204, 227, 231, 232, 238, 246, 246, 272, 293, 296, 326, 326, 337, 353, 356, 358, 379, 388, 416, 429, 437, 582, 591, 610, 610, 652, 687, 690, 700], "ζ = 1/4*": [34, 38, 61, 79, 79, 91, 93, 94, 97, 106, 108, 116, 118, 130, 137, 144, 145, 146, 160, 163, 168, 172, 179, 182, 198, 199, 220, 223, 224, 231, 241, 244, 292, 295, 295, 334, 334, 346, 348, 357, 359, 372, 390, 415, 428, 433, 583, 590, 610, 610, 656, 680, 694, 699], "ζ = 1/2": [61, 61, 66, 66, 95, 95, 98, 98, 102, 102, 117, 117, 124, 124, 132, 132, 146, 146, 155, 155, 166, 166, 184, 184, 200, 200, 205, 205, 226, 226, 241, 241, 293, 293, 325, 325, 344, 344, 356, 356, 359, 359, 405, 405, 427, 427, 586, 586, 610, 610, 667, 667, 696, 696]}, "(ζ, ζ, 0)": {"ζ = 0": [0, 0, 0, 81, 84, 89, 89, 89, 94, 96, 114, 118, 118, 129, 134, 143, 152, 158, 162, 165, 170, 170, 170, 190, 199, 204, 227, 231, 232, 238, 246, 246, 272, 293, 296, 326, 326, 337, 353, 356, 358, 379, 388, 416, 429, 437, 582, 591, 610, 610, 652, 687, 690, 700], "ζ = 1/4*": [45, 46, 76, 79, 82, 92, 92, 96, 106, 106, 112, 114, 118, 126, 129, 140, 144, 150, 154, 160, 171, 177, 177, 178, 190, 195, 197, 211, 211, 223, 242, 260, 301, 301, 309, 340, 341, 342, 356, 358, 359, 366, 371, 406, 438, 446, 584, 589, 610, 610, 652, 672, 697, 700], "ζ = 1/2": [69, 69, 79, 79, 93, 93, 98, 98, 108, 108, 114, 114, 115, 115, 129, 129, 139, 139, 153, 153, 171, 171, 178, 178, 189, 189, 191, 191, 193, 193, 269, 269, 316, 316, 322, 322, 351, 351, 358, 358, 363, 363, 367, 367, 458, 458, 587, 587, 610, 610, 652, 652, 699, 699]}, "(0, 0, ζ)": {"ζ = 0": [0, 0, 0, 81, 84, 89, 89, 94, 94, 114, 118, 118, 118, 129, 129, 134, 152, 152, 158, 165, 170, 170, 170, 190, 190, 213, 227, 231, 231, 232, 238, 246, 246, 293, 306, 326, 326, 337, 337, 353, 356, 379, 388, 405, 429, 429, 582, 610, 610, 652, 652, 687, 696, 700], "ζ = 1/4*": [39, 39, 77, 77, 81, 83, 83, 92, 92, 117, 117, 118, 118, 121, 134, 134, 153, 153, 159, 175, 175, 175, 177, 194, 194, 207, 211, 211, 216, 232, 253, 273, 273, 289, 296, 315, 315, 336, 336, 343, 367, 376, 400, 408, 430, 430, 597, 597, 601, 655, 655, 687, 687, 695], "ζ = 1/2": [67, 67, 70, 70, 71, 82, 85, 85, 103, 105, 119, 119, 119, 136, 136, 137, 159, 160, 160, 171, 171, 180, 180, 180, 181, 194, 213, 233, 233, 235, 260, 280, 280, 286, 286, 300, 300, 331, 338, 338, 373, 379, 409, 413, 431, 431, 586, 586, 635, 656, 656, 660, 687, 695]}}, "density_of_states": {"bin_width_cm-1": 40, "percent_of_modes": [0, 7, 15, 13, 12, 9, 4, 5, 8, 7, 5, 0, 0, 0, 3, 3, 5, 3]}, "mean_frequency_cm-1": 274, "mean_frequency_by_element_cm-1": {"Ba": 93, "Sm": 143, "Pd": 212, "O": 375}, "debye_temperature_of_the_mean_frequency_K": 526, "widest_gap_cm-1": 124, "branch_groups": [{"branches": 46, "range_cm-1": [0, 458], "kinetic_energy_percent": {"O": 49, "Sm": 26, "Ba": 13, "Pd": 12}}, {"branches": 8, "range_cm-1": [582, 700], "kinetic_energy_percent": {"O": 94}}], "zero_point_energy_meV_per_atom": 51.0, "vibrational_free_energy_meV_per_atom": {"50 K": 51, "100 K": 48, "200 K": 35, "298 K": 12, "600 K": -96, "1000 K": -296}, "vibrational_entropy_J_per_K_mol_atoms": {"50 K": 2.2, "100 K": 7.8, "200 K": 18.0, "298 K": 25.8, "600 K": 41.6, "1000 K": 54.0}, "isochoric_heat_capacity_J_per_K_mol_atoms": {"50 K": 4.9, "100 K": 11.4, "200 K": 18.0, "298 K": 20.9, "600 K": 23.7, "1000 K": 24.5}, "isochoric_specific_heat_at_298_K_J_per_g_K": 0.302, "mean_on_site_force_constant_N_per_m": {"Ba": 81, "Sm": 219, "Pd": 394, "O": 162}, "rms_displacement_along_one_axis_at_298_K_Å": {"Ba": 0.089, "Sm": 0.065, "Pd": 0.06, "O": 0.091}, "rms_displacement_along_one_axis_at_0_K_Å": {"Ba": 0.038, "Sm": 0.031, "Pd": 0.031, "O": 0.06}, "rms_displacement_by_axis_at_298_K_Å": {"Ba": {"c": 0.094, "perpendicular to c": 0.086}, "Sm": {"c": 0.068, "perpendicular to c": 0.063}, "Pd": {"c": 0.052, "perpendicular to c": 0.063}, "O": {"c": 0.086, "perpendicular to c": 0.093}}}, "structure": {"cell": {"a": 6.665, "c": 5.894}, "sites": [["Ba", "2a", 0, 0, 0], ["Sm", "4h", 0.1727, 0.6727, 0.5], ["Pd", "2d", 0, 0.5, 0], ["O", "2b", 0, 0, 0.5], ["O", "8k", 0.3592, 0.8592, 0.2534]], "relaxed_in": "r²SCAN", "starting_structure": "a measured one from the Crystallography Open Database"}, "ground_state": {"method": "r²SCAN", "program": "our DFT code", "energy_above_hull_meV_per_atom": 0, "magnetic_order_without_4f_moments": "none"}, "notes_on_the_results": {"notes": ["The optical frequencies at Γ are without the shift of the longitudinal modes, which takes none above the highest.", "The zone's boundary is listed only where a wave doubles the cell. The softest mode there has 50% of its kinetic energy on Ba and 37% on Sm, and moves the atoms mostly along c. Ba moves furthest."]}, "run_times": {"this_property": ["Our DFT code, r²SCAN single point, 13 runs (18 atoms, 64 k-points): 15 to 49 s each on 4 vCPUs, summing to 9.1 min.", "Our DFT code, r²SCAN single point, 30 runs (36 atoms, 32 k-points): 20 to 32 s each on 16 vCPUs (AMD EPYC), summing to 13 min.", "Our DFT code, r²SCAN DFPT permittivity and Born charges with their ground state (18 atoms, 54 k-points, 96-point k-mesh for the field's response in a reduced basis): 2.4 min on 16 vCPUs (AMD EPYC).", "phonopy, phonon spectrum and thermal properties from given force constants (18 atoms): 3 s on 4 vCPUs (AMD EPYC).", "phonopy, phonon density of states from given force constants (18 atoms): 2 s on 4 vCPUs (AMD EPYC).", "phonopy, phonon dispersion from given force constants (18 atoms): 2 s on 4 vCPUs (AMD EPYC).", "Together these used 4.7 vCPU-hours."]}}